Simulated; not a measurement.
{"formula": "Tl4PbTe3", "space_group": "I4/mcm", "property": "relaxed structure and ground state", "method": {"name": "optB88-vdW", "program": "VASP 6.6.1", "in_general": "The crystal is relaxed with density functional theory in VASP, a plane-wave PAW code, using optB88-vdW, a nonlocal van der Waals functional, with spin. DFT starts from a learned potential's guess (PET-MAD or PET-OMat) where that lies near the starting structure, and from the starting structure too where the guess goes far. A few collinear magnetic orders are tried wherever a moment survives, and the relaxation keeps the starting symmetry unless such an order lowers it. All this is at 0 K, for perfectly ordered crystals, without zero-point energy, spin–orbit coupling or a Hubbard U. VASP gives the energies, forces and stresses, and our own optimiser moves the atoms and the cell, with the stress corrected for the finite cutoff.", "caveats": ["Spin–orbit coupling, which is left out, may narrow or close this gap. In our tests on 186 insulators with lead, pooled over methods from PBE and r²SCAN to hybrids and G₀W₀, it took 0.3 eV off the gap in the median, and up to 1.4."]}, "structure": {"cell": {"a": 8.962, "c": 13.357}, "sites": [["Tl", "16l", 0.1464, 0.6464, 0.1593], ["Pb", "4c", 0, 0, 0], ["Te", "4a", 0, 0, 0.25], ["Te", "8h", 0.3366, 0.8366, 0]], "relaxed_in": "optB88-vdW", "starting_structure": "a measured one from the Crystallography Open Database", "before_relaxation": {"space_group": "I4/mcm", "cell": {"a": 8.849, "c": 13.059}, "sites": [["Tl", "16l", 0.1476, 0.6476, 0.162], ["Pb", "4c", 0, 0, 0], ["Te", "4a", 0, 0, 0.25], ["Te", "8h", 0.336, 0.836, 0]]}}, "values": {"volume_Å3_per_atom": 33.53, "density_g_per_cm3": 8.71, "formation_energy_eV_per_atom": -0.342, "band_gap_eV": 0.21, "least_direct_gap_eV": 0.21, "magnetic_order": "none"}, "measured": ["Measured at an unlisted temperature: a = 8.849 Å and c = 13.059 Å (Inorganic Materials (USSR) 24, 1265, 1988; COD 1539243). The relaxed volume is 4.9% larger. In the measured cell, the relaxed fractional coordinates put every atom within 0.04 Å of its measured place."], "notes_on_the_results": {"notes": ["Relaxed Tl₄PbTe₃: space group I4/mcm, 16 atoms in the primitive cell, 33.53 Å³ per atom, 8.71 g/cm³", "Neighbours: Tl has 5 Te (1 at 3.21, 2 at 3.50 and 2 at 3.64 Å) and 4 Tl (3 at 3.57 and 1 at 3.71 Å). Pb has 6 Te (2 at 3.34 and 4 at 3.35 Å) [PbTe₆ octahedron]. Te1 has 2 Pb at 3.34 Å and 8 Tl at 3.64 Å. Te2 has 6 Tl (2 at 3.21 and 4 at 3.50 Å) and 2 Pb at 3.35 Å.", "Formation energy: −0.342 eV per atom, from hcp Tl (space group P6_3/mmc), fcc Pb (space group Fm-3m) and trigonal Te (space group P3_121).", "Magnetism: no moments survive from a start with parallel spins.", "Band gap (optB88-vdW): 0.21 eV, direct, at Γ. Spin–orbit coupling, which is left out, may narrow or close this gap. In our tests on 186 insulators with lead, pooled over methods from PBE and r²SCAN to hybrids and G₀W₀, it took 0.3 eV off the gap in the median, and up to 1.4."]}, "run_times": {"this_calculation": ["VASP, optB88-vdW single point (16 atoms, 2×2×2 k-mesh, spin-polarised, light settings): 82 s on 32 vCPUs (AMD EPYC).", "The learned potential PET-OMat, finite-difference Hessian to precondition DFT's relaxation, 2 runs (16 atoms): 8 to 10 s each on 4 vCPUs (Intel Xeon).", "VASP, optB88-vdW relaxation, 2 runs (16 atoms): 4.5 min (16 k-points, 4 steps) and 5.8 min (75 k-points, 3 steps) on 32 vCPUs (AMD EPYC).", "VASP, optB88-vdW single point with band energies (16 atoms, 75 k-points, bands at 45 k-points): 4.3 min on 32 vCPUs (AMD EPYC).", "Together these used 8.5 vCPU-hours."]}}